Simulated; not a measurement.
{"formula": "ZnSe", "space_group": "R3m", "property": "surface energy and band edges", "of": {"face": "(1 1 -2 6)", "terminations": ["Se, with Zn at 0.16 Å beneath it as cut", "Zn, with Se at 0.16 Å beneath it as cut"]}, "method": {"name": "r²SCAN on a slab", "program": "dft"}, "notes": ["The cut breaks 10.1 Zn–Se (2.45 Å) bonds per nm², for the two new faces together.", "The slab's two sides differ, so its energy and stress are their means, and any pair of numbers is in the order of the terminations.", "The slab is bare and stoichiometric. A learned potential (PET-OMat) chose its cut.", "The remaining notes are on the crystal's structure and ground state.", "The gap in r²SCAN is typically 20 to 30% too narrow, by our tests."], "caution": "Some of these results are doubtful; see the notes after them.", "structure": {"cell": {"a": 4.004, "c": 58.965}, "sites": [["Zn", "3a", 0, 0, 0], ["Zn", "3a", 0, 0, 0.1112], ["Zn", "3a", 0, 0, 0.2224], ["Zn", "3a", 0, 0, 0.3889], ["Zn", "3a", 0, 0, 0.6112], ["Zn", "3a", 0, 0, 0.8334], ["Se", "3a", 0, 0, 0.0416], ["Se", "3a", 0, 0, 0.1528], ["Se", "3a", 0, 0, 0.264], ["Se", "3a", 0, 0, 0.4306], ["Se", "3a", 0, 0, 0.6528], ["Se", "3a", 0, 0, 0.8751]], "relaxed_in": "r²SCAN", "starting_structure": "a calculated one from the Alexandria database", "slab": {"atoms": 108, "thickness_A": 17.7, "surface_cell": {"a": 6.94, "b": 20.19, "gamma": 83.4}}}, "values": {"mean_surface_energy_J_per_m2": null, "ionisation_energy_eV": null, "electron_affinity_eV": null}, "ground_state": {"method": "r²SCAN", "program": "dft", "energy_above_hull_meV_per_atom": 0, "magnetic_order": "none"}, "notes_on_the_results": {"notes": ["As cut, the slab has an electric field inside, from a polar cut or from charge that passes between its sides, and it wasn't relaxed. Another termination of this face needn't have one. Such a field tilts a slab's levels, and makes its energy depend on its thickness. So its figures are unreliable, and none is given as a value."], "on_the_method": {"known_error": "None applies, since it gives no value."}}, "run_times": {"this_property": ["The learned potential PET-OMat, first guess at the structure, which DFT may not use (12 atoms): 9 s on 4 vCPUs (AMD EPYC).", "The learned potential PET-OMat, screening and relaxations of candidate slabs, 5 runs (at most 128 atoms): from 52 s (1 face) to 6.6 min (16 faces) on 16 vCPUs, summing to 12 min.", "r²SCAN relaxation in a fixed cell, 2 runs (3 k-points, cell with vacuum, 4 steps): 60 s (72 atoms) and 90 s (108 atoms) on 16 vCPUs (AMD EPYC).", "r²SCAN single point, 23 runs: from 16 s (24 atoms, 42 k-points) to 16 min (108 atoms, 24 k-points, cell with vacuum) on 16 vCPUs (AMD EPYC), summing to 1.8 h.", "r²SCAN single point, 5 runs (12 atoms): from 16 s (39 k-points) to 30 s (78 k-points) on 4 vCPUs (AMD EPYC), summing to 2.0 min.", "r²SCAN single point with band energies (108 atoms, 6 k-points, bands at 11 k-points, cell with vacuum): 4.0 min on 16 vCPUs (AMD EPYC).", "r²SCAN single point with band energies, 2 runs (12 atoms, bands at 1 k-point): 9 s (25 k-points) and 10 s (49 k-points) on 4 vCPUs (AMD EPYC).", "HSE06 single point, 2 runs: 25 s (12 atoms, 49 k-points) and 2.8 min (72 atoms, 2 k-points, cell with vacuum) on 16 vCPUs (AMD EPYC).", "Together these used 34 vCPU-hours.", "These runs were for 8 cuts of its faces together."]}}